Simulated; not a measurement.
{"material": "amorphous SiO₂/largely crystalline HfO₂ with an oxide layer of P, at 3.6×10¹⁴ cations/cm²", "family": "thinner and thicker dipole layers between amorphous silica and largely crystalline hafnia", "design": {"dopant": "P", "codopant": null, "share": 50, "cations": 4}, "added_cations_1e14_per_cm2": {"P": 3.63}, "method": "Learned potentials made this structure. NEP89 quenched the two films, and PET-MAD relaxed them, and then, with every mass set to 25 u, melted the middle of the stack at 5000 K, held it at 3200 K for 4.5 ps, cooled it to 1400 K in 9 ps and then to 100 K, and relaxed it. r²SCAN at 500 eV (PAW, Γ point, dipole correction) then relaxed it for up to 12 steps, towards 0.12 eV/Å. Atoms tagged 0 stayed where the potentials put them, and those tagged 2 moved as one body. The undoped stacks' and crystalline oxides' values were calculated beforehand in the DFT code, with the same PAW files. A threshold shift is the vacuum step of a blank, which is the same stack with a layer of HfO₂, less this stack's. In trials with P alone, at eight cations a cell, no chain of bonds joined the silica to the hafnia in 3 of 16 cells. The shift of such a cell is that of two separate faces with the oxide between them, and not of a bonded gate stack. The blank's layer has as many cations as this one. What HSE06 adds to the blank is taken from a blank with eight. No cell was tested for whether bonds still join the silica to the hafnia.", "check_against_measurements": "At this dose the method failed its check. With La, Al and Y, mean shifts from the blank were 0.165 V off, where predicting no shift gives 0.166, though the three came out in the measured order. From the stack with no layer, which wasn't the check's zero, they were 0.05 V off. The measured values were interpolated or scaled from other doses, and the other elements and quantities are unchecked at this one. No measured shift was compared for P.", "limits": "There is no silicon channel, gate metal or fixed charge, and the layer was put at the interface by hand. The potentials have no explicit long-range electrostatics. PET-MAD's energies favour large dipoles more than r²SCAN's do, so it probably exaggerates differences between layers. The slab's free faces can set its gap. The melt's height is fixed by an assumed volume for each oxide, which the added thickness mostly repeats.", "note": "This is one small glass. Its step scatters from glass to glass by 0.6 to 1.2 V, depending on the layer, so only the mean of many is a prediction. A state's shares are as the DFT code divides it among the atoms, and another division would give other shares.", "zero_of_the_shifts": "The blank only adds HfO₂ to HfO₂, which should shift nothing, yet its vacuum step lies 0.21 ± 0.05 V from that of the stack with no layer, for an unknown cause. So the zero of these shifts is unsure by about that much, and those from the blank were mostly more negative than the measured ones.", "threshold_shift_of_all_cells_V": {"mean": -0.43, "standard_error": 0.091, "cells": 123, "mean_from_the_stack_with_no_layer": -0.207}, "r2SCAN": {"vacuum_step_hafnia_less_silica_eV": -0.181, "slab_gap_eV": 4.272, "highest_filled_state_shares": {"O": 0.96, "Si": 0.0, "Hf": 0.04, "P": 0.0}, "lowest_empty_state_shares": {"O": 0.58, "Si": 0.11, "Hf": 0.28, "P": 0.02}, "threshold_shift_V": -1.09, "largest_force_left_eV_per_angstrom": 0.096, "dopants": {"P": {"effective_coordination_number": 3.94, "oxygen_bond_angstrom": 1.536, "share_of_its_oxygens_on_Si": 0.31, "share_of_its_oxygens_on_Hf": 0.62}}, "Si_O_Si_bridges": 43, "oxygens_on_one_Si": 10, "O_O_bonds": 0}, "structure_from_the_learned_potentials": {"cell_angstrom": [10.5, 10.5, 28.0], "elements": "O Si O O O Si Si Si Si O O Si O O O O Si O O O O O O Si O Si O O O O O Si O O O O Si O O Si O O Si O Si Si O O O Si Si Si Si O Si Si O Si O O O Si Si O O O O O O O O O O Hf O O O Hf Hf Hf O O O Hf O O O O Hf Hf Hf Hf O Hf Hf O O O O O Hf Hf O O O Hf Hf Hf O O O O O O O Hf O O O O O O O Hf O O Hf Hf Hf O O Hf O O O O Hf O O O O O O Hf O O O O O O P P O P O O P O", "tags": "10011101111111000001100011010111011110101011100001010001110100000111000122221112212121111111212211222121222122221112111221121212211122112211221211111111111111", "positions_angstrom": [[5.318, 0.198, 11.256], [4.524, 10.298, 5.681], [1.972, 4.996, 6.227], [3.236, 10.306, 9.77], [2.15, 3.65, 13.111], [4.788, 1.732, 11.287], [3.104, 3.962, 6.797], [10.177, 6.877, 12.182], [5.906, 9.205, 10.825], [1.051, 9.072, 9.528], [8.732, 6.25, 12.397], [0.648, 0.103, 12.645], [3.358, 1.772, 12.108], [7.468, 2.765, 10.069], [4.598, 0.019, 7.319], [3.506, 0.895, 5.018], [0.924, 6.164, 6.692], [7.426, 4.479, 6.074], [9.435, 8.549, 8.391], [0.949, 5.876, 12.425], [7.479, 9.197, 11.184], [1.912, 10.171, 6.623], [0.801, 6.593, 8.261], [9.848, 1.529, 6.025], [9.963, 10.051, 11.709], [7.547, 5.21, 12.264], [3.828, 8.836, 5.457], [8.048, 1.12, 12.041], [4.62, 3.964, 6.13], [0.9, 1.737, 12.088], [4.082, 5.403, 10.615], [0.135, 7.785, 9.171], [3.237, 8.404, 7.975], [5.867, 2.549, 12.151], [6.553, 5.438, 13.516], [3.722, 6.587, 12.935], [2.258, 9.247, 10.561], [7.57, 10.186, 7.274], [8.203, 3.716, 12.423], [2.565, 8.672, 6.501], [0.326, 0.02, 14.192], [9.697, 3.078, 6.432], [7.424, 2.54, 11.685], [2.905, 7.777, 10.713], [4.04, 6.855, 11.406], [2.15, 1.126, 5.901], [9.974, 0.565, 7.338], [9.91, 5.659, 6.308], [6.497, 2.114, 6.661], [3.59, 4.087, 9.805], [7.138, 0.727, 6.091], [8.542, 10.415, 11.107], [8.919, 4.444, 6.78], [8.658, 4.427, 8.398], [4.135, 9.626, 8.604], [7.336, 4.226, 9.359], [5.525, 9.113, 9.256], [1.364, 4.988, 13.704], [6.092, 4.233, 8.276], [1.946, 9.844, 12.027], [2.488, 2.455, 6.797], [8.942, 10.105, 8.156], [6.124, 3.7, 6.733], [1.508, 7.546, 6.018], [8.492, 1.073, 5.246], [7.078, 5.234, 10.64], [8.701, 0.323, 9.572], [10.214, 7.2, 10.6], [3.309, 4.565, 8.262], [6.03, 0.002, 5.145], [0.724, 1.404, 5.168], [4.474, 2.701, 9.981], [3.669, 2.717, 21.164], [5.419, 3.833, 21.446], [0.172, 5.244, 20.964], [5.412, 5.204, 22.914], [7.075, 9.767, 17.132], [5.704, 8.015, 17.614], [5.179, 2.861, 17.656], [7.172, 1.25, 22.555], [7.169, 10.494, 20.973], [9.019, 9.145, 19.35], [1.918, 10.454, 22.927], [3.532, 7.051, 14.807], [7.166, 7.968, 21.156], [4.79, 6.77, 18.734], [1.873, 9.268, 19.227], [4.075, 9.385, 17.037], [0.134, 8.197, 18.501], [3.606, 10.298, 18.906], [0.158, 4.993, 18.806], [10.429, 0.608, 16.298], [3.657, 5.244, 20.964], [7.025, 5.66, 15.512], [8.922, 3.832, 21.448], [8.916, 5.207, 22.916], [9.464, 0.926, 17.96], [9.515, 6.623, 18.767], [8.924, 10.455, 22.925], [5.419, 10.455, 22.928], [5.416, 9.085, 21.456], [3.334, 5.369, 18.796], [3.666, 10.493, 20.971], [8.576, 0.344, 15.419], [0.171, 2.717, 21.166], [3.662, 6.495, 22.549], [1.919, 3.835, 21.452], [7.794, 0.282, 18.827], [0.171, 10.495, 20.968], [0.165, 7.969, 21.159], [5.423, 2.397, 22.975], [1.911, 7.648, 22.979], [8.816, 4.084, 19.264], [3.762, 1.564, 18.234], [5.428, 9.382, 19.247], [3.67, 1.248, 22.555], [6.626, 1.769, 18.514], [10.401, 4.668, 16.807], [5.421, 4.091, 19.329], [1.922, 2.397, 22.982], [5.417, 7.645, 22.977], [10.132, 8.95, 16.597], [5.357, 7.824, 11.455], [7.164, 6.498, 22.544], [10.451, 4.494, 14.281], [7.162, 5.243, 20.96], [7.183, 5.167, 18.808], [8.917, 9.085, 21.451], [0.171, 1.246, 22.555], [5.245, 6.903, 15.794], [1.974, 0.02, 16.437], [9.136, 8.637, 14.834], [7.173, 2.718, 21.161], [8.912, 7.647, 22.976], [8.503, 6.894, 15.235], [1.868, 4.006, 19.369], [1.915, 9.085, 21.452], [3.664, 7.968, 21.165], [3.432, 9.188, 14.628], [2.216, 7.949, 16.257], [1.916, 5.205, 22.926], [8.92, 2.398, 22.982], [7.024, 9.253, 14.72], [0.165, 6.499, 22.549], [10.436, 2.496, 15.678], [6.087, 1.089, 15.66], [3.778, 4.298, 17.253], [6.562, 4.334, 17.046], [10.269, 8.029, 13.305], [2.178, 3.469, 10.62], [2.846, 9.335, 16.039], [9.87, 3.913, 15.605], [2.239, 5.568, 14.878], [2.113, 2.664, 11.949], [7.215, 6.747, 17.545], [1.597, 6.5, 18.576], [7.065, 10.472, 15.677], [8.387, 4.029, 15.41]]}, "structure_after_r2SCAN": {"cell_angstrom": [10.5, 10.5, 28.0], "elements": "O Si O O O Si Si Si Si O O Si O O O O Si O O O O O O Si O Si O O O O O Si O O O O Si O O Si O O Si O Si Si O O O Si Si Si Si O Si Si O Si O O O Si Si O O O O O O O O O O Hf O O O Hf Hf Hf O O O Hf O O O O Hf Hf Hf Hf O Hf Hf O O O O O Hf Hf O O O Hf Hf Hf O O O O O O O Hf O O O O O O O Hf O O Hf Hf Hf O O Hf O O O O Hf O O O O O O Hf O O O O O O P P O P O O P O", "tags": "10011101111111000001100011010111011110101011100001010001110100000111000122221112212121111111212211222121222122221112111221121212211122112211221211111111111111", "positions_angstrom": [[5.328, 0.195, 11.236], [4.524, 10.298, 5.681], [1.972, 4.996, 6.227], [3.232, 10.317, 9.748], [2.123, 3.555, 13.126], [4.807, 1.725, 11.287], [3.104, 3.962, 6.797], [10.245, 6.802, 12.129], [5.908, 9.2, 10.815], [1.055, 9.086, 9.492], [8.747, 6.306, 12.353], [0.665, 0.049, 12.616], [3.371, 1.741, 12.089], [7.456, 2.78, 10.063], [4.598, 0.019, 7.319], [3.506, 0.895, 5.018], [0.924, 6.164, 6.692], [7.426, 4.479, 6.074], [9.435, 8.549, 8.391], [0.934, 5.694, 12.288], [7.478, 9.207, 11.161], [1.912, 10.171, 6.623], [0.801, 6.593, 8.261], [9.848, 1.529, 6.025], [9.946, 9.984, 11.728], [7.554, 5.267, 12.224], [3.828, 8.836, 5.457], [8.09, 1.152, 12.018], [4.62, 3.964, 6.13], [0.906, 1.674, 12.014], [4.094, 5.389, 10.599], [0.144, 7.794, 9.157], [3.237, 8.404, 7.975], [5.876, 2.553, 12.15], [6.541, 5.536, 13.443], [3.673, 6.598, 12.885], [2.268, 9.232, 10.523], [7.57, 10.186, 7.274], [8.195, 3.768, 12.391], [2.565, 8.672, 6.501], [0.397, -0.039, 14.162], [9.697, 3.078, 6.432], [7.433, 2.563, 11.685], [2.92, 7.763, 10.64], [4.039, 6.849, 11.371], [2.15, 1.126, 5.901], [9.974, 0.565, 7.338], [9.91, 5.659, 6.308], [6.497, 2.114, 6.661], [3.592, 4.072, 9.806], [7.138, 0.727, 6.091], [8.549, 10.416, 11.11], [8.919, 4.444, 6.78], [8.658, 4.427, 8.398], [4.135, 9.626, 8.604], [7.335, 4.236, 9.354], [5.524, 9.11, 9.242], [1.311, 4.911, 13.648], [6.092, 4.233, 8.276], [1.956, 9.803, 11.986], [2.488, 2.455, 6.797], [8.942, 10.105, 8.156], [6.124, 3.7, 6.733], [1.508, 7.546, 6.018], [8.492, 1.073, 5.246], [7.092, 5.276, 10.599], [8.725, 0.324, 9.572], [10.248, 7.183, 10.567], [3.309, 4.565, 8.262], [6.03, 0.002, 5.145], [0.724, 1.404, 5.168], [4.487, 2.696, 9.976], [3.57, 2.845, 21.051], [5.32, 3.962, 21.332], [0.074, 5.372, 20.85], [5.314, 5.333, 22.801], [6.96, 9.745, 16.903], [5.624, 8.072, 17.485], [5.01, 3.088, 17.633], [7.073, 1.379, 22.442], [7.071, 10.622, 20.86], [8.858, 9.239, 19.246], [1.819, 10.582, 22.814], [3.436, 7.053, 14.754], [7.068, 8.096, 21.043], [4.95, 6.76, 18.731], [1.798, 9.389, 19.133], [3.974, 9.402, 16.967], [0.008, 8.285, 18.519], [3.513, 10.435, 18.778], [0.035, 5.072, 18.705], [10.319, 0.589, 16.223], [3.559, 5.373, 20.85], [7.035, 5.748, 15.444], [8.824, 3.96, 21.335], [8.817, 5.335, 22.802], [9.247, 0.93, 17.789], [9.371, 6.688, 18.671], [8.826, 10.583, 22.812], [5.321, 10.583, 22.815], [5.318, 9.213, 21.342], [3.21, 5.588, 18.74], [3.567, 10.621, 20.858], [8.589, 0.131, 15.201], [0.073, 2.846, 21.053], [3.564, 6.624, 22.436], [1.821, 3.963, 21.339], [7.548, 0.303, 18.652], [0.072, 10.623, 20.854], [0.067, 8.097, 21.046], [5.324, 2.526, 22.861], [1.813, 7.776, 22.865], [8.694, 4.208, 19.164], [3.628, 1.71, 18.12], [5.385, 9.526, 19.096], [3.572, 1.376, 22.442], [6.455, 1.8, 18.171], [10.334, 4.619, 16.726], [5.35, 4.169, 19.255], [1.823, 2.525, 22.869], [5.318, 7.773, 22.864], [10.127, 8.936, 16.594], [5.362, 7.808, 11.423], [7.066, 6.626, 22.431], [10.375, 4.462, 14.2], [7.063, 5.372, 20.846], [7.084, 5.38, 18.709], [8.819, 9.214, 21.338], [0.073, 1.374, 22.442], [5.15, 6.948, 15.723], [1.901, 0.042, 16.391], [9.299, 8.456, 14.794], [7.075, 2.846, 21.048], [8.814, 7.775, 22.862], [8.726, 6.702, 15.203], [1.802, 4.16, 19.252], [1.816, 9.214, 21.339], [3.566, 8.096, 21.052], [3.336, 9.207, 14.556], [2.139, 7.957, 16.181], [1.817, 5.334, 22.812], [8.822, 2.526, 22.868], [7.206, 8.85, 14.586], [0.067, 6.627, 22.435], [10.295, 2.457, 15.553], [6.061, 0.686, 14.99], [3.667, 4.566, 17.174], [6.468, 4.48, 16.974], [10.491, 7.905, 13.271], [2.187, 3.444, 10.617], [2.752, 9.353, 15.964], [9.771, 3.89, 15.518], [2.161, 5.55, 14.803], [2.114, 2.612, 11.931], [7.194, 6.89, 17.333], [1.472, 6.645, 18.526], [7.082, 10.202, 15.357], [8.285, 4.022, 15.342]]}, "run_times": ["melt and quench of 2 cells with the learned potential PET-MAD, 64 runs (158 atoms): 2,179 to 6,415 s each on 4 vCPUs (AMD EPYC, Intel Xeon).", "r²SCAN relaxation, 128 runs (158 atoms): 103 to 735 s each on 16 vCPUs (AMD EPYC, Intel Xeon).", "HSE06 single point, 4 runs (158 atoms): 361 to 470 s each on 16 vCPUs (AMD EPYC)."]}